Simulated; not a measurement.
{"formula": "Rb2CoPt2S4", "space_group": "C2/m", "property": "relaxed structure and formation energy", "method": {"name": "r²SCAN+rVV10", "program": "our DFT code"}, "notes": ["A learned potential took the relaxation's first steps, and DFT finished it. No distortion of lower symmetry was looked for, except any that an order of spins or orbitals brings, so the crystal may be unstable against one.", "The values with spin–orbit coupling rest on a further run, with no atom moved and the spins started along c. All the others leave it out. In our tests on six compounds, our DFT code and VASP differed by 0.01 eV per atom on average in the coupling's effect on the formation energy.", "The hull is built from a list of measured and predicted phases of these elements, in the same method. Most of those were relaxed by a learned potential and then loosely by DFT, which in a few left the potential's cell as it was.", "In our tests the cohesive energies of 22 transition metals missed by 0.4 eV per atom on average, and a compound carries its elements' errors in proportion.", "A label such as Pt1 counts that element's sites, in the structure's order.", "Our list of phases has no other structure of this formula, so none was compared.", "Its gap is called direct or indirect in the zone of the magnetic cell, which is twice as large as the crystal's primitive cell and folds its bands.", "r²SCAN's large moments can open a gap in a chalcogenide or pnictide of Fe, Co or Ni that is really a metal, as FeSe is, though a real gap may also be over twice as wide.", "r²SCAN+rVV10 can choose the wrong magnetic order, or give one to a crystal that really has none."], "structure": {"cell": {"a": 6.449, "b": 13.319, "c": 5.778, "beta": 120.4}, "sites": [["Rb", "4g", 0, 0.3414, 0], ["Co", "2a", 0, 0, 0], ["Pt", "2c", 0, 0, 0.5], ["Pt", "2d", 0, 0.5, 0.5], ["S", "8j", 0.1742, 0.112, 0.332]], "relaxed_in": "r²SCAN+rVV10", "before_relaxation": {"source": "a calculated one, made by putting other elements into a structure from the Materials Project or the Crystallography Open Database and relaxing it with the learned potential PET-OMat", "space_group": "Fmmm", "cell": {"a": 6.606, "b": 9.875, "c": 13.941}, "sites": [["Rb", "8i", 0, 0, 0.3425], ["Co", "4a", 0, 0, 0], ["Pt", "8e", 0.25, 0.25, 0], ["S", "16m", 0, 0.1682, 0.107]]}}, "values": {"formation_energy_eV_per_atom": -0.817, "energy_above_hull_meV_per_atom": 25, "cohesive_energy_eV_per_atom": 4.28, "band_gap_eV": 0.89, "gap_is_direct": false, "least_direct_gap_eV": 1.08, "density_g_per_cm3": 5.81, "volume_Å3_per_atom": 23.78, "magnetic_order": "antiferromagnetic", "kind_of_order_is_decided_in_this_method": true, "net_moment_μB_per_formula_unit": 0.0, "formation_energy_with_spin_orbit_eV_per_atom": -0.804, "band_gap_with_spin_orbit_eV": 0.87, "dimensions_of_bonding": 3, "is_polar": false, "nearest_neighbours_Å": {"Co–S": 2.23, "Pt–S": 2.35, "Rb–S": 3.39}, "neighbours": {"Rb": "8 S at 3.39 to 3.81 Å and 4 Pt (2 at 3.58 and 2 at 3.71 Å)", "Co": "4 S at 2.23 Å and 2 Pt at 2.89 Å [CoS₄ square, angles 84 to 96°]", "Pt1": "4 S at 2.35 Å and 2 Co at 2.89 Å [PtS₄ square, angles 79 to 101°]", "Pt2": "4 S at 2.35 Å [PtS₄ square, angles 79 to 101°]", "S": "1 Co at 2.23 Å, 2 Pt at 2.35 Å and 4 Rb at 3.39 to 3.81 Å"}, "shortest_distances_of_other_pairs_Å": {"Pt–Pt": 3.22, "Rb–Co": 3.86}, "lowest_mixture_of_other_formulas": [{"formula": "RbPt2S3", "space_group": "R-3m", "share_of_atoms": 0.471, "formation_energy_eV_per_atom": -0.793, "structure_is_by_analogy": true}, {"formula": "Rb2Co3S4", "space_group": "Ibam", "share_of_atoms": 0.294, "formation_energy_eV_per_atom": -0.841, "structure_is_from": "the Materials Project"}, {"formula": "Rb2PtS2", "space_group": "Immm", "share_of_atoms": 0.196, "formation_energy_eV_per_atom": -1.105, "structure_is_from": "the Materials Project"}, {"formula": "CoPt2", "space_group": "I4/mmm", "share_of_atoms": 0.039, "formation_energy_eV_per_atom": -0.148, "structure_is_from": "Alexandria"}], "energy_above_that_mixture_meV_per_atom": 25}, "notes_on_the_results": {"notes": ["The crystal's relaxation began in space group Fmmm with 9 atoms in the primitive cell, and didn't keep that symmetry.", "Through its 4 S, Co shares edges with 4 Pt. Through its 4 S, each Pt shares edges with 2 Co and 2 Pt. That count leaves out Rb.", "The formation energy is relative to bcc Rb, ferromagnetic fcc Co (lower in r²SCAN+rVV10 than its usual form), fcc Pt and orthorhombic S₈."], "on_the_method": {"known_error": "On compounds with a large volume per atom in our tests, it missed measured formation enthalpies by 0.06 eV per atom and volumes by 1.7% on average. Its competing phases and elements may have used any of our builds. Put on one zero, their energies agreed within 0.13 meV per atom in nine of ten, but about one magnetic run in fifty ended in another state."}}, "run_times": {"relaxation_and_ground_state": ["Our DFT code, r²SCAN+rVV10 single point, 10 runs: from 3 s (9 atoms, 63 k-points, light settings) to 21 s (18 atoms, 32 k-points, spin-polarised, light settings) on 4 vCPUs, summing to 94 s.", "Our DFT code, r²SCAN+rVV10 single point, 13 runs (spin-polarised): from 5 s (9 atoms, 192 k-points) to 60 s (18 atoms, 128 k-points) on 16 vCPUs, summing to 3.8 min.", "Our DFT code, r²SCAN+rVV10 relaxation, 4 runs (spin-polarised): from 11 s (9 atoms, 189 k-points, 7 steps) to 81 s (18 atoms, 60 k-points, 6 steps) on 16 vCPUs, summing to 2.3 min.", "Our DFT code, r²SCAN+rVV10 single point with band energies, 4 runs (18 atoms, spin-polarised): from 25 s (128 k-points, bands at 30 k-points) to 2.6 min (128 k-points, bands at 104 k-points) on 16 vCPUs, summing to 5.3 min.", "Our DFT code, r²SCAN+rVV10+SOC single point with band energies (18 atoms, 32 k-points, bands at 13 k-points): 58 s on 16 vCPUs (Intel Xeon).", "Together these used 3.4 vCPU-hours."]}}